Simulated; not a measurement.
{"formula": "Mn3Pd6Zn", "space_group": "P-1", "property": "Bader charges", "method": {"name": "r²SCAN, with Bader's analysis of the density", "program": "our DFT code", "known_error": "In our tests on over 100 crystals, our DFT code's and VASP's mean charges of an element differed by 0.01 e in the median, and by about 0.3 e at most, in perchlorates, where our DFT code's match a calculation with all the electrons."}, "notes": ["Sites are numbered by element in the order of the structure's list, and are given only where an element's atoms differ by 0.05 e or more.", "A Bader charge is not an oxidation state: in a salt it's usually smaller, and in an alloy it also counts how the atoms share the space.", "Our own script averages the atoms' charges, and gives any maximum of the density on a bond between two like atoms of a non-metal or metalloid to those atoms.", "Electrons between the atoms, as in an electride, count as an atom's unless the density has a maximum there.", "The remaining notes are on the crystal's structure and ground state.", "r²SCAN can give a metal moments that are too large, or that the real one lacks, and can choose the wrong order."], "caution": "The crystal's structure or ground state is in some doubt; see the notes after the results.", "values": {"mean_charges_e": {"Mn": 0.86, "Pd": -0.51, "Zn": 0.45}, "charges_of_unlike_sites_e": {"Pd1": -0.52, "Pd2": -0.53, "Pd3": -0.32, "Pd4": -0.56, "Pd5": -0.65, "Pd6": -0.47}, "mean_basin_volumes_Å3": {"Mn": 11.2, "Pd": 17.0, "Zn": 11.6}}, "structure": {"cell": {"a": 4.614, "b": 7.323, "c": 9.615, "alpha": 68.44, "beta": 77.21, "gamma": 81.68}, "sites": [["Mn", "2i", 0.2317, 0.2623, 0.4984], ["Mn", "2i", 0.25, 0.0386, 0.1033], ["Mn", "2i", 0.2546, 0.8532, 0.6997], ["Pd", "2i", 0.2364, 0.3477, 0.1911], ["Pd", "2i", 0.2362, 0.743, 0.9956], ["Pd", "2i", 0.2397, 0.6497, 0.3014], ["Pd", "2i", 0.2562, 0.1468, 0.8033], ["Pd", "2i", 0.2565, 0.9543, 0.4029], ["Pd", "2i", 0.2613, 0.5566, 0.6051], ["Zn", "2i", 0.2729, 0.4449, 0.8943]], "relaxed_in": "r²SCAN", "starting_structure": "a calculated one from the Alexandria database"}, "ground_state": {"method": "r²SCAN", "program": "our DFT code", "energy_above_hull_meV_per_atom": 23, "magnetic_order": "antiferromagnetic"}, "notes_on_the_results": {"notes": ["The remaining notes are on the crystal's structure and ground state.", "The crystal's relaxation began in space group P2_1/m with 20 atoms in the primitive cell, and didn't keep that symmetry.", "Against the structure on which the magnetic orders were first compared, the lowest one's relaxation strains the crystal by up to 13.2% and shifts atoms by up to 0.11 Å."]}, "run_times": {"this_property": ["Our DFT code, r²SCAN single point with Bader charges (40 atoms, 180 k-points, spin-polarised): 6.0 min on 32 vCPUs (Intel Xeon)."]}}